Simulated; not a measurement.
{"formula": "Mn2InCr3Se8", "space_group": "R-3m", "property": "electronic permittivity and Born charges", "method": {"name": "HSE06 perturbation theory, with the ions held, on the structure from r²SCAN, in its magnetic order", "program": "dft", "known_error": "In our tests of HSE06 on 15 magnetic insulators, beside four in which it gave no value or didn't finish, the electronic permittivity was typically 6% from the measured one, and no crystal's mean error was much over 10%, except in two compounds of Eu, whose values were 20 and 51% too high."}, "notes": ["The indices and the reflectance, at normal incidence, hold well below the gap and above the vibrations, and the polarisability is by Clausius and Mossotti's relation. A single permittivity is a mean over directions, and the single index and the reflectance follow from the mean electronic permittivity. The principal indices are listed lowest first, and the birefringence is their spread.", "Tensors have x along a and y in the plane of a and b, and a Born tensor is that of the atom at its site's listed position, with a row for each direction of the field. An element's sites are numbered in the structure's order.", "The structure's stability wasn't tested in HSE06.", "The remaining notes are on the crystal's structure and ground state.", "r²SCAN can choose the wrong magnetic order, or give one to a crystal that really has none."], "caution": "Some of these results are doubtful; see the notes after them.", "structure": {"cell": {"a": 7.613, "c": 18.903}, "sites": [["Mn", "6c", 0, 0, 0.3738], ["In", "3a", 0, 0, 0], ["Cr", "9d", 0.5, 0, 0.5], ["Se", "6c", 0, 0, 0.239], ["Se", "18h", 0.1578, 0.8422, 0.0922]], "relaxed_in": "r²SCAN", "starting_structure": "a calculated one, made by putting other elements into a structure from the Materials Project or the Crystallography Open Database and relaxing it with the learned potential PET-OMat"}, "values": {"electronic_permittivity": 8.5, "refractive_index": 2.92, "principal_refractive_indices": [2.866, 2.94, 2.94], "birefringence": 0.075, "reflectance_below_the_gap": 0.239, "electronic_polarisability_Å3_per_formula_unit": 53.9, "electronic_permittivity_tensor": [[8.65, 0, 0], [0, 8.65, 0], [0, 0, 8.21]], "born_charges_e": [{"site": "Mn", "mean": 2.16, "tensor": [[2.04, 0, 0], [0, 2.04, 0], [0, 0, 2.42]]}, {"site": "In", "mean": 3.46, "tensor": [[2.65, 0, 0], [0, 2.65, 0], [0, 0, 5.1]]}, {"site": "Cr", "mean": 1.93, "tensor": [[1.72, 0, 0], [0, 2.93, -0.43], [0, -0.34, 1.15]]}, {"site": "Se1", "mean": -1.56, "tensor": [[-1.49, 0, 0], [0, -1.49, 0], [0, 0, -1.71]]}, {"site": "Se2", "mean": -1.74, "tensor": [[-1.83, 0.08, 0.35], [0.08, -1.74, -0.2], [0.27, -0.16, -1.66]]}]}, "ground_state": {"method": "r²SCAN", "program": "dft", "energy_above_hull_meV_per_atom": 19, "magnetic_order": "ferromagnetic"}, "notes_on_the_results": {"notes": ["The DFT code puts the error of ε∞ from its k-points at 0.12, or 1.4% of its mean, which is within the 5% that we allow.", "Where the gap without exact exchange is narrow or closed, as it is here, HSE06's electronic permittivity can be far off.", "The remaining notes are on the crystal's structure and ground state.", "The gap depends on the magnetic order: on the k-points of the final runs in r²SCAN, an order with opposed spins at +2.7 meV per Mn or Cr atom has a gap about 0.5 eV wider than the given order's.", "Without a U, the gap in r²SCAN of a compound with moments on an open d shell can be several times too narrow."]}, "run_times": {"this_property": ["HSE06 single point (14 atoms, 3×3×3 k-mesh, spin-polarised): 40 s on 16 vCPUs (AMD EPYC).", "HSE06 DFPT permittivity and Born charges with their ground state (14 atoms, 3×3×3 k-mesh, 6×6×6 k-mesh for the field's response in a reduced basis, 2×2×2 k-mesh for the exact exchange in that response, spin-polarised): 38 min on 32 vCPUs (AMD EPYC).", "Together these used 20 vCPU-hours."]}}